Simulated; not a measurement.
{"formula": "Fr2NaCrCl6", "space_group": "Fm-3m", "property": "refractive index and optical absorption", "method": {"name": "r²SCAN+U+rVV10 by independent particles, moved to HSE06's gap, without excitons, local fields, phonons or spin–orbit coupling", "program": "dft", "known_error": "We have no test on magnets, and in our tests on 54 other crystals with direct gaps over 1.2 eV, it missed the refractive index measured below the gap by 3% on average."}, "notes": ["In a magnet one shift for all transitions is crude, and those within an ion's own shell, which colour many such crystals, are missing.", "The onsets share the error of HSE06's gap. In our tests on 44 magnetic insulators of 3d metals, HSE06 missed the measured gap, mostly an edge of absorption, by 0.7 eV on average, and was usually too wide.", "The remaining notes are on the crystal's structure and ground state.", "Nearly all the compounds of Fr from which the hull is built are copies of like elements' compounds, so a missing competing phase is likelier than usual.", "In our tests on five chlorides and bromides, the gap in r²SCAN with a U was up to 1.5 eV too narrow.", "r²SCAN+U+rVV10 can choose the wrong magnetic order, or give one to a crystal that really has none."], "caution": "Some of these results are doubtful; see the notes after them.", "values": {"refractive_index_at_long_wavelengths": 1.79, "electronic_permittivity": 3.21, "refractive_index_at_589_nm": 1.83, "abbe_number": 29, "onset_of_direct_absorption_at_1_per_μm_eV": 4.08, "onset_above_band_gap_eV": 0.26, "onset_of_direct_absorption_at_10_per_μm_eV": 4.32, "direct_absorption_at_589_nm_per_μm": 0, "efficiency_of_an_ideal_solar_cell_0.5_μm_thick_by_direct_absorption_percent": 0.0}, "structure": {"cell": {"a": 10.304}, "sites": [["Fr", "8c", 0.25, 0.25, 0.25], ["Na", "4a", 0, 0, 0], ["Cr", "4b", 0.5, 0.5, 0.5], ["Cl", "24e", 0.2697, 0, 0]], "relaxed_in": "r²SCAN+U+rVV10 (U = 1 eV on Cr)", "starting_structure": "a guess, made by putting other elements into another crystal's structure, with its cell estimated from like compounds, by learned potentials and a fit to DFT's volumes"}, "ground_state": {"method": "r²SCAN+U+rVV10", "program": "dft", "energy_above_hull_meV_per_atom": 0, "magnetic_order": "antiferromagnetic"}, "notes_on_the_results": {"notes": ["Every transition is moved up by 1.06 eV, which makes the least direct gap 3.85 eV, as in HSE06. The band gap in HSE06 is 3.82 eV, and without phonons nothing is absorbed between the two.", "The transition across r²SCAN+U+rVV10's least direct gap is forbidden or nearly so: its Kane energy 2|p|²/m is under 0.01 eV. The first transition at that point whose mean Kane energy is 1 eV or more lies 2.10 eV higher.", "The polarisations' onsets lie close together: their spread, from where one reaches 1 per μm to where all do, is 0.01 eV.", "Up to 11 eV, the mean ε₂, smoothed by 0.1 eV, has peaks of 1.6 at 4.5 eV, 5.4 at 6.2 eV, 2.2 at 7.7 eV and 3.5 at 9.9 eV.", "The order of its spins splits polarisations that the given structure makes alike, so the spread of the onsets is unsure, and the birefringence may owe something to that order.", "The remaining notes are on the crystal's structure and ground state.", "The spins lie 7.3 Å or more apart and hardly couple, so they would be paramagnetic at all but the lowest temperatures."]}, "run_times": {"this_property": ["HSE06 single point with band energies (20 atoms, 8 k-points, bands at 1 k-point, spin-polarised): 21 s on 32 vCPUs (Intel Xeon).", "r²SCAN+U+rVV10 single point with independent-particle optics, 2 runs (20 atoms, 108 k-points, spin-polarised): 54 s (1 k-point for the optics, 52 empty bands) and 19 min (108 empty bands, k·p interpolation between the k-points) on 16 vCPUs (Intel Xeon).", "Together these used 5.6 vCPU-hours."]}}